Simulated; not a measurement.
{"formula": "Cu2MnSiS4", "space_group": "Pmn2_1", "property": "Bader charges", "method": {"name": "r²SCAN, with Bader's analysis of the density", "program": "our DFT code", "known_error": "In our tests on over 100 crystals, our DFT code's and VASP's mean charges of an element differed by 0.01 e in the median, and by about 0.3 e at most, in perchlorates, where our DFT code's match a calculation with all the electrons."}, "notes": ["A Bader charge is not an oxidation state: in a salt it's usually smaller, and in an alloy it also counts how the atoms share the space.", "Our own script averages the atoms' charges, and gives any maximum of the density on a bond between two like atoms of a non-metal or metalloid to those atoms.", "The remaining notes are on the crystal's structure and ground state.", "r²SCAN can choose the wrong magnetic order, or give one to a crystal that really has none."], "caution": "The crystal's structure or ground state is in some doubt; see the notes after the results.", "structure": {"cell": {"a": 7.491, "b": 6.379, "c": 6.159}, "sites": [["Cu", "4b", 0.2485, 0.1764, 0], ["Mn", "2a", 0, 0.3439, 0.4912], ["Si", "2a", 0, 0.6761, 0.9909], ["S", "2a", 0, 0.3569, 0.8838], ["S", "2a", 0, 0.6904, 0.3389], ["S", "4b", 0.2311, 0.8364, 0.8696]], "relaxed_in": "r²SCAN", "starting_structure": "a calculated one from the Materials Project"}, "values": {"mean_charges_e": {"Cu": 0.54, "Mn": 1.23, "Si": 2.64, "S": -1.24}, "mean_basin_volumes_Å3": {"Cu": 13.7, "Mn": 13.7, "Si": 6.0, "S": 25.0}}, "ground_state": {"method": "r²SCAN", "program": "our DFT code", "energy_above_hull_meV_per_atom": 0, "magnetic_order": "antiferromagnetic"}, "notes_on_the_results": {"notes": ["The remaining notes are on the crystal's structure and ground state.", "Without a U, the gap in r²SCAN of a compound with moments on an open d shell can be several times too narrow."]}, "run_times": {"this_property": ["Our DFT code, r²SCAN single point with Bader charges (32 atoms, 80 k-points, spin-polarised): 58 s on 16 vCPUs (AMD EPYC)."]}}